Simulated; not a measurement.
{"formula": "GeTa2O6", "space_group": "Cc", "property": "electronic permittivity and Born charges", "method": {"name": "HSE06 perturbation theory, with the ions held, on the structure from r²SCAN", "program": "dft", "known_error": "In our tests of HSE06 on 19 crystals without moments, the electronic permittivity was typically 2% from the measured one, and at worst 35% too low."}, "notes": ["Those differ slightly, which adds to the error of any difference between the runs, and can by itself fail a check.", "The indices and the reflectance, at normal incidence, hold well below the gap and above the vibrations, and the polarisability is by Clausius and Mossotti's relation. A single permittivity is a mean over directions, and the single index and the reflectance follow from the mean electronic permittivity. The principal indices are listed lowest first, and the birefringence is their spread.", "Tensors have x along a and y in the plane of a and b, and a Born tensor is that of the atom at its site's listed position, with a row for each direction of the field. An element's sites are numbered in the structure's order.", "The structure's stability wasn't tested in HSE06.", "The values leave out spin–orbit coupling.", "The remaining notes are on the crystal's structure and ground state.", "The gap in r²SCAN is typically 20 to 30% too narrow, by our tests."], "caution": "Some of these results are doubtful; see the notes after them.", "values": {"electronic_permittivity": 4.91, "refractive_index": 2.22, "principal_refractive_indices": [2.172, 2.188, 2.285], "birefringence": 0.113, "reflectance_below_the_gap": 0.143, "electronic_polarisability_Å3_per_formula_unit": 15.4, "electronic_permittivity_tensor": [[4.96, 0, 0.25], [0, 4.79, 0], [0.25, 0, 4.98]], "born_charges_e": [{"site": "Ge", "mean": 3.05, "tensor": [[3.52, 0.35, 0.09], [0.35, 2.67, 0.23], [0.13, 0.11, 2.95]]}, {"site": "Ta1", "mean": 7.17, "tensor": [[6.67, 0.31, 0.54], [-0.36, 7.44, 0.44], [0.47, -0.52, 7.4]]}, {"site": "Ta2", "mean": 7.04, "tensor": [[6.43, 0.27, 0.33], [0.02, 7.29, 0.13], [0.51, -0.52, 7.4]]}, {"site": "O1", "mean": -2.82, "tensor": [[-3.75, -1.25, -0.74], [-1.36, -2.11, 0.22], [-0.64, 0.93, -2.6]]}, {"site": "O2", "mean": -2.91, "tensor": [[-1.45, 0.04, -0.03], [0.3, -3.31, -2.16], [0.27, -2.4, -3.97]]}, {"site": "O3", "mean": -2.99, "tensor": [[-2.87, -1.16, -0.12], [-0.93, -3.27, -1.49], [-0.28, -1.39, -2.83]]}, {"site": "O4", "mean": -2.94, "tensor": [[-3.13, -1.16, 0.08], [-0.88, -2.96, -1.27], [-0.17, -1.11, -2.73]]}, {"site": "O5", "mean": -2.89, "tensor": [[-1.28, -0.04, 0.02], [0.06, -3.25, -2.14], [0.13, -2.46, -4.13]]}, {"site": "O6", "mean": -2.71, "tensor": [[-4.13, -2.13, -0.17], [-1.88, -2.51, 0.07], [-0.42, 0.22, -1.48]]}]}, "structure": {"cell": {"a": 16.9, "b": 4.856, "c": 5.547, "beta": 90.03}, "sites": [["Ge", "4a", 0, 0.1912, 0], ["Ta", "4a", 0.1637, 0.2474, 0.3718], ["Ta", "4a", 0.3268, 0.2544, 0.0341], ["O", "4a", 0.0618, 0.0775, 0.2991], ["O", "4a", 0.1348, 0.4578, 0.6354], ["O", "4a", 0.2103, 0.0627, 0.0495], ["O", "4a", 0.2738, 0.436, 0.3448], ["O", "4a", 0.3502, 0.044, 0.7607], ["O", "4a", 0.4235, 0.4244, 0.0804]], "relaxed_in": "r²SCAN", "starting_structure": "a guess, made by putting other elements into another crystal's structure, and relaxing or resizing it with learned potentials"}, "ground_state": {"method": "r²SCAN", "program": "dft", "energy_above_hull_meV_per_atom": 18, "magnetic_order": "none"}, "notes_on_the_results": {"notes": ["The field's k-mesh was a little too coarse. So HSE06's response is corrected by two thirds of the change that r²SCAN shows from that mesh to a converged one, since HSE06's electronic permittivity changed by about that share in our tests. Uncorrected, the mean electronic permittivity is 4.87."]}, "run_times": {"this_property": ["HSE06 single point (18 atoms, 25 k-points): 24 s on 16 vCPUs (AMD EPYC).", "HSE06 DFPT permittivity and Born charges with their ground state (18 atoms, 25 k-points): 13 min on 16 vCPUs (AMD EPYC).", "r²SCAN DFPT permittivity and Born charges with their ground state (18 atoms, 25 k-points): 49 s on 16 vCPUs (AMD EPYC).", "r²SCAN DFPT permittivity and Born charges with their ground state (18 atoms, 72 k-points, further k-points of its own for the field's response): 17 s on 16 vCPUs (AMD EPYC).", "Together these used 4.0 vCPU-hours."]}}